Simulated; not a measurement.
{"formula": "PtZnIn", "space_group": "P-62m", "property": "optical response and colour of a metal", "method": {"name": "r²SCAN", "program": "dft", "known_error": "In our tests on 21 metals, its reflectance near 633 nm missed the measured one by 4 percentage points in the median, but by 19 to 28 in copper, TiN and AuAl₂, and in an earlier test by 38 in VN."}, "notes": ["The spectrum is that of independent particles, without local fields or spin–orbit coupling. The free electrons' damping isn't calculated, but taken as 0.1 eV. The transitions between bands are smeared by 0.1 eV, and their lifetimes, which would smooth peaks and dips, are left out.", "A reflectance is a flat surface's at normal incidence, and the colour is that of its mirror reflection in daylight. They and ε are means over polarisations. The film is free-standing and has that mean ε, and the sunlight is AM1.5G. The sphere is far smaller than the wavelength, and a value for a range is a mean over photon energy.", "The lowest plasmon is taken as the first energy at which ε₁ rises through zero with an ε₂ under 2, or under 5 if that zero is sharp. The strongest peak of energy loss can lie far higher. Over 8 eV ε₁ often grazes zero, so the plasmon can be many eV wide, and another zero could have counted. Its energy hasn't been tested against measurement."], "structure": {"cell": {"a": 6.932, "c": 3.796}, "sites": [["Pt", "1a", 0, 0, 0], ["Pt", "2d", "1/3", "2/3", 0.5], ["Zn", "3g", 0.255, 0, 0.5], ["In", "3f", 0.5999, 0, 0]], "relaxed_in": "r²SCAN", "starting_structure": "a calculated one from the Alexandria database"}, "values": {"unscreened_plasma_energy_of_free_electrons_eV": 5.48, "least_unscreened_plasma_energy_over_polarisations_eV": 5.42, "polarisation_of_plasmon_and_onset": "none, as they are those of the mean ε", "lowest_plasmon_eV": 12.08, "interband_onset_eV": null, "reflectance_percent": {"450 nm": 68, "550 nm": 75, "633 nm": 80, "650 nm": 80}, "permittivity_at_633_nm": {"ε1": -22, "ε2": 16}, "interband_ε2": {"0.5 eV": 177, "0.75 eV": 89, "1 eV": 68, "1.25 eV": 47, "1.5 eV": 29, "2 eV": 14, "3 eV": 7.1, "5 eV": 6.9}, "plasmonic_quality_−ε1/ε2_at_633_nm": 1.4, "colour_CIELAB": {"L*": 90, "a*": 0, "b*": 6, "C*": 6}, "sunlight_absorbed_by_an_opaque_piece_percent": 22, "daylight_through_a_10_nm_film_percent": 25, "width_of_hyperbolic_range_eV": 0.0, "absorption_of_a_small_sphere_in_water_um2_per_um3": {"400 to 700 nm": 18, "700 to 1350 nm": 2.1}, "mean_interband_ε2_from_800_to_2500_nm": 72}, "ground_state": {"method": "r²SCAN", "program": "dft", "energy_above_hull_meV_per_atom": 80, "magnetic_order": "none"}, "notes_on_the_results": {"notes": ["The free electrons' plasma energy is 5.48 eV (5.4 across c and 5.6 along c). With the transitions between bands, the lowest plasmon lies at 12.08 eV, where the mean ε₁ rises through zero and ε₂, with the free electrons' part, is 1.5.", "The mean ε₂ of the transitions between bands is already over 1 at 0.3 eV, the lowest energy that is looked at, so no onset is given. A clear window, in which it stays under 1 just above the plasmon, is looked for only where the plasmon lies under 5 eV.", "At 633 nm, depending on the polarisation, it reflects 81% across c and 77% along c, a contrast of 4 points.", "The absorption of a small sphere of it in water has no strong, clear peak between 0.5 and 5 eV, but rises to 74 μm² per μm³ by 5 eV. The sphere's plasmon needs ε₁ near −3.5 and a small ε₂."]}, "run_times": {"this_property": ["r²SCAN single point with independent-particle optics (9 atoms, 588 k-points, 129 bands, k·p interpolation between the k-points): 1.9 min on 4 vCPUs (Intel Xeon)."]}}